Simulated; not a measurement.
{"formula": "HoPO4", "space_group": "I4_1/amd", "property": "the electronic and static permittivities, Born charges and optical vibrations at Γ", "method": {"name": "the dielectric response, starting from the crystal as relaxed in r²SCAN+D3", "program": "our DFT code", "run_in": "r²SCAN+D3", "as_run": ["Our DFT code calculated the response to a field and the vibrations at Γ by perturbation theory in r²SCAN+D3, for the relaxed crystal."], "by_quantity": ["birefringence: r²SCAN+D3, of the electrons alone, at long wavelengths; in size", "refractive index: r²SCAN+D3, of the electrons alone, at long wavelengths"], "in_general": "Perturbation theory gives the electronic permittivity and, except in most magnets, the Born charges. Where it can't take the ground state's functional, another stands in. Harmonic vibrations give the ions' part. Against measurements, r²SCAN's electronic permittivity was typically 5% off (HSE06's 2%), at worst 31% high or 66% low, and the top frequency 3%. Across 120 crystals, r²SCAN's static permittivity was typically 4% off below 20, and 21% above. Our DFT code gives the electrons' response and force constants. A repeat uses VASP. Our own scripts take slopes where runs give only forces or Berry phases, impose symmetry and sum rules, find the modes, and apply Gonze and Lee's formulas.", "caveats": ["Our PAW files hold the 4f electrons of Ho in the core, as those of a trivalent ion, so its 4f moments and levels are left out unless a method treats that shell by name."]}, "notes": ["Our DFT code calculated the response to a field and the vibrations at Γ by perturbation theory in r²SCAN+D3, for the relaxed crystal."], "values": {"electronic_permittivity": 3.13, "static_permittivity": 8.3, "refractive_index": 1.769, "birefringence": 0.095, "lowest_optical_vibration_at_Γ_in_cm⁻¹": 113, "highest_vibration_at_Γ_without_the_longitudinal_shift_in_cm⁻¹": 1069, "highest_vibration_at_Γ_with_the_longitudinal_shift_in_cm⁻¹": 1195}, "structure": {"origin_choice": 2, "cell": {"a": 6.839, "c": 5.984}, "sites": [["Ho", "4a", 0, 0.75, 0.125], ["P", "4b", 0, 0.25, 0.375], ["O", "16h", 0, 0.0741, 0.2146]], "relaxed_in": "r²SCAN+D3", "starting_structure": "a measured one from the Crystallography Open Database"}, "notes_on_the_results": {"notes": ["Electronic permittivity ε∞, with the ions held: 3.02 in the plane of a and b and 3.36 along c, with a mean of 3.13. Well below the gap and above the vibrations, the mean gives a refractive index of 1.769, and the birefringence is 0.095, with the higher index for a field along c.", "Born charges in e, as means over directions: Ho +3.93, P +3.74 (principal values +3.41, +3.41 and +4.39), O −1.92 (principal values −2.91, −1.80 and −1.05).", "Static permittivity, with the ions free and the cell held: 7.94 in the plane of a and b and 9.09 along c, with a mean of 8.33. Of the 5.20 that the ions add to the mean, 2.43 comes from the vibration at 205 cm⁻¹ (kinetic energy 49% O, 34% Ho and 16% P), 1.53 from that at 272 cm⁻¹ (54% O, 35% Ho and 10% P) and 0.52 from that at 998 cm⁻¹ (59% O and 41% P). The polar vibrations' mean frequency, weighted by what each adds and taken over inverse squares, is 253 cm⁻¹.", "Optical vibrations at Γ, without the longitudinal shift, run from 113 to 1069 cm⁻¹, and number 33. The lowest one's kinetic energy is 100% O, and the highest one's 61% O and 39% P. With the field that a long polar wave brings, the highest frequency in any direction is 1195 cm⁻¹, and that vibration's kinetic energy is 53% O and 47% P."]}, "run_times": {"this_calculation": ["Our DFT code, r²SCAN+D3 DFPT Γ-point phonons, permittivity and Born charges with their ground state (12 atoms, 4×4×4 k-mesh): 97 s on 16 vCPUs (Intel Xeon)."]}}